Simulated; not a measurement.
{"material": "amorphous SiO₂/largely crystalline HfO₂ with an oxide layer of Mo", "family": "dipole layers between amorphous silica and largely crystalline hafnia", "design": {"dopant": "Mo", "codopant": null, "share": 50}, "added_cations_1e14_per_cm2": {"Mo": 7.26}, "method": "Learned potentials made this structure. NEP89 quenched the two films, and PET-MAD relaxed them, and then, with every mass set to 25 u, melted the middle of the stack at 5000 K, held it at 3200 K for 4.5 ps, cooled it to 1400 K in 9 ps and then to 100 K, and relaxed it. r²SCAN at 500 eV (PAW, Γ point, dipole correction) then relaxed it for up to 12 steps, towards 0.12 eV/Å. Atoms tagged 0 stayed where the potentials put them, and those tagged 2 moved as one body. The undoped stacks' and crystalline oxides' values were calculated beforehand in the DFT code, with the same PAW files. A threshold shift is the vacuum step of a blank, which is the same stack with a layer of HfO₂, less this stack's.", "check_against_measurements": "This method missed its check: for six elements, differences between mean shifts were 0.32 V off, where 0.25 was allowed and predicting no change gives 0.44. That supports a large change's direction, and not its size. The other quantities are unchecked. No measured shift was compared for Mo.", "limits": "There is no silicon channel, gate metal or fixed charge, and the layer was put at the interface by hand. The potentials have no explicit long-range electrostatics. PET-MAD's energies favour large dipoles more than r²SCAN's do, so it probably exaggerates differences between layers. The slab's free faces can set its gap. The melt's height is fixed by an assumed volume for each oxide, which the added thickness mostly repeats.", "note": "This is one small glass. Its step scatters from glass to glass by 0.6 to 1.2 V, depending on the layer, so only the mean of many is a prediction. A state's shares are as the DFT code divides it among the atoms, and another division would give other shares.", "zero_of_the_shifts": "The blank only adds HfO₂ to HfO₂, which should shift nothing, yet its vacuum step lies 0.26 ± 0.05 V from that of the stack with no layer, for an unknown cause. So the zero of these shifts is unsure by about that much, and those from the blank were mostly more negative than the measured ones. This layer's mean shift is negative from the blank and positive from the stack with no layer, so the calculation doesn't show which way it moves a threshold.", "threshold_shift_of_all_cells_V": {"mean": -0.252, "standard_error": 0.083, "cells": 124, "mean_from_the_stack_with_no_layer": 0.008}, "r2SCAN": {"vacuum_step_hafnia_less_silica_eV": 0.204, "slab_gap_eV": 1.688, "highest_filled_state_shares": {"O": 0.95, "Si": 0.0, "Hf": 0.05, "Mo": 0.0}, "lowest_empty_state_shares": {"O": 0.37, "Si": 0.0, "Hf": 0.01, "Mo": 0.62}, "threshold_shift_V": -2.058, "largest_force_left_eV_per_angstrom": 1.561, "dopants": {"Mo": {"effective_coordination_number": 4.02, "oxygen_bond_angstrom": 1.79, "share_of_its_oxygens_on_Si": 0.14, "share_of_its_oxygens_on_Hf": 0.34}}, "Si_O_Si_bridges": 46, "oxygens_on_one_Si": 4, "O_O_bonds": 0}, "structure_from_the_learned_potentials": {"cell_angstrom": [10.5, 10.5, 31.0], "elements": "O O O O O O O O O O Si O O Si O Si O Si Si Si O O Si O Si Si O O O O O O O O O Si Si Si Si O O O O Si Si Si Si O O O O O O Si O Si Si Si O Si Si O O O Si O O O O O O O Hf O O Hf O O O Hf Hf O Hf O Hf Hf Hf Hf O Hf O O Hf O O O Hf Hf Hf O O O O O O O O O O O O Hf Hf O Hf Hf O O O Hf O O Hf O O O O O Hf O O O O O O Hf O O Hf O O O O Hf O Mo O O O O O Mo O Mo O O Mo O O Mo Mo O O O O Mo O O O O O O O O O Mo", "tags": "00000010100110011001011100111000000101111111001101010010101110101011111111121122221111221121212211222221111222121122121111112121212212212211222211111111111111111111111111111111", "positions_angstrom": [[5.554, 1.892, 6.338], [6.562, 4.452, 5.83], [10.26, 9.547, 7.776], [0.335, 1.472, 8.894], [4.855, 10.169, 7.703], [3.696, 0.195, 5.362], [9.961, 4.465, 11.803], [0.95, 10.071, 5.449], [0.693, 7.796, 12.407], [6.982, 8.707, 7.804], [5.445, 3.518, 6.632], [3.212, 7.787, 13.08], [4.853, 1.462, 11.262], [2.313, 3.588, 6.266], [0.058, 5.784, 8.041], [3.439, 7.485, 9.684], [2.088, 5.51, 12.675], [0.138, 5.9, 6.427], [1.889, 1.726, 8.498], [3.349, 9.104, 12.183], [4.656, 7.613, 8.608], [2.009, 7.257, 8.951], [1.813, 6.994, 13.315], [8.394, 4.41, 9.769], [2.177, 0.62, 5.822], [10.296, 10.442, 9.104], [7.56, 3.774, 12.585], [1.993, 9.982, 12.397], [9.146, 1.946, 11.597], [8.821, 9.131, 5.745], [3.919, 3.954, 6.174], [5.776, 3.847, 8.222], [0.394, 7.495, 6.077], [2.238, 0.575, 7.43], [6.264, 9.827, 5.562], [5.657, 0.048, 11.376], [7.304, 8.705, 6.19], [3.405, 2.199, 11.24], [0.872, 6.172, 9.34], [3.31, 5.469, 16.96], [8.83, 0.075, 9.82], [6.09, 4.965, 10.433], [3.337, 8.813, 10.579], [2.766, 5.104, 11.243], [7.601, 5.665, 6.272], [6.919, 4.729, 9.026], [8.68, 0.424, 11.408], [4.781, 9.764, 12.505], [7.612, 5.646, 7.895], [3.727, 6.281, 10.702], [9.173, 5.46, 5.826], [9.705, 10.0, 12.29], [2.057, 3.175, 7.814], [10.387, 9.056, 6.233], [0.66, 9.582, 10.206], [5.102, 0.3, 6.218], [6.795, 5.078, 11.907], [5.566, 8.991, 8.568], [1.615, 4.945, 10.1], [0.602, 9.324, 11.819], [9.128, 3.265, 12.504], [7.103, 7.134, 5.735], [5.754, 5.608, 13.032], [1.957, 2.213, 5.4], [9.149, 5.454, 10.812], [1.336, 4.87, 5.916], [5.808, 9.646, 10.03], [7.968, 6.188, 11.657], [3.67, 3.787, 11.271], [10.12, 6.614, 10.27], [2.736, 1.683, 9.864], [7.156, 0.277, 11.9], [4.857, 2.904, 20.354], [5.023, 0.029, 16.41], [8.398, 6.921, 21.792], [1.3, 7.223, 24.106], [6.5, 9.399, 19.946], [8.233, 4.41, 21.711], [8.3, 5.858, 25.581], [10.05, 4.558, 25.21], [4.802, 1.974, 24.109], [4.802, 5.855, 25.578], [10.108, 5.232, 21.6], [1.256, 1.661, 21.953], [1.483, 2.859, 20.233], [8.096, 8.202, 20.207], [6.548, 9.807, 25.208], [6.553, 4.562, 25.208], [8.532, 4.242, 18.466], [6.548, 0.294, 21.5], [6.548, 8.334, 23.816], [10.08, 3.452, 20.37], [1.299, 1.972, 24.11], [1.238, 6.904, 21.946], [1.299, 8.663, 25.631], [8.298, 0.605, 25.585], [4.743, 8.242, 20.304], [10.007, 0.262, 21.38], [10.048, 9.809, 25.209], [3.051, 3.084, 23.824], [10.05, 3.084, 23.822], [8.297, 8.664, 25.628], [4.803, 3.414, 25.635], [2.944, 9.378, 20.011], [1.188, 9.608, 21.754], [4.777, 6.967, 22.002], [1.479, 4.349, 21.702], [4.796, 0.605, 25.58], [10.05, 8.334, 23.818], [3.05, 8.335, 23.818], [6.419, 1.661, 20.024], [8.299, 7.222, 24.103], [3.097, 5.604, 21.546], [7.842, 9.986, 14.728], [4.799, 7.223, 24.104], [3.051, 4.558, 25.211], [0.736, 9.889, 17.212], [1.301, 5.854, 25.579], [8.308, 1.706, 21.942], [6.504, 5.555, 21.489], [10.482, 6.132, 19.769], [3.071, 6.916, 20.066], [1.354, 8.139, 20.299], [6.406, 6.922, 20.044], [8.301, 3.415, 25.635], [8.307, 9.648, 21.708], [10.047, 5.806, 23.623], [4.742, 4.405, 21.787], [8.3, 1.972, 24.11], [4.764, 9.694, 21.75], [1.299, 3.412, 25.638], [3.042, 0.556, 23.624], [6.44, 4.163, 19.986], [3.05, 5.807, 23.624], [10.046, 0.556, 23.625], [2.976, 0.268, 21.512], [4.8, 8.663, 25.632], [6.547, 0.557, 23.624], [8.084, 2.949, 20.213], [8.632, 9.97, 17.354], [1.297, 0.604, 25.583], [6.552, 5.806, 23.621], [6.553, 3.085, 23.821], [3.048, 9.81, 25.209], [0.755, 0.936, 19.566], [4.704, 8.889, 16.541], [10.015, 9.032, 19.857], [1.194, 0.812, 14.802], [10.037, 2.924, 13.822], [8.496, 7.206, 18.24], [4.577, 3.035, 17.948], [9.473, 5.705, 18.218], [2.381, 2.058, 12.524], [6.16, 6.324, 14.724], [3.196, 1.7, 20.1], [9.927, 8.31, 15.738], [8.17, 8.913, 15.965], [1.376, 7.489, 17.89], [4.842, 1.702, 22.026], [1.327, 2.318, 14.075], [3.158, 4.052, 17.88], [4.487, 8.391, 18.182], [2.86, 8.967, 15.978], [2.173, 3.295, 15.176], [3.185, 4.295, 19.78], [1.214, 8.264, 16.374], [7.716, 7.142, 14.718], [6.583, 8.345, 16.675], [4.848, 7.485, 15.105], [8.853, 1.011, 19.542], [9.996, 1.892, 17.161], [1.47, 7.026, 14.889], [10.289, 5.564, 16.749], [6.227, 5.098, 15.868], [1.554, 3.272, 18.095], [10.06, 0.565, 18.167]]}, "structure_after_r2SCAN": {"cell_angstrom": [10.5, 10.5, 31.0], "elements": "O O O O O O O O O O Si O O Si O Si O Si Si Si O O Si O Si Si O O O O O O O O O Si Si Si Si O O O O Si Si Si Si O O O O O O Si O Si Si Si O Si Si O O O Si O O O O O O O Hf O O Hf O O O Hf Hf O Hf O Hf Hf Hf Hf O Hf O O Hf O O O Hf Hf Hf O O O O O O O O O O O O Hf Hf O Hf Hf O O O Hf O O Hf O O O O O Hf O O O O O O Hf O O Hf O O O O Hf O Mo O O O O O Mo O Mo O O Mo O O Mo Mo O O O O Mo O O O O O O O O O Mo", "tags": "00000010100110011001011100111000000101111111001101010010101110101011111111121122221111221121212211222221111222121122121111112121212212212211222211111111111111111111111111111111", "positions_angstrom": [[5.554, 1.892, 6.338], [6.562, 4.452, 5.83], [10.26, 9.547, 7.776], [0.335, 1.472, 8.894], [4.855, 10.169, 7.703], [3.696, 0.195, 5.362], [9.949, 4.44, 11.806], [0.95, 10.071, 5.449], [0.726, 7.751, 12.315], [6.982, 8.707, 7.804], [5.445, 3.518, 6.632], [3.162, 7.753, 13.111], [4.805, 1.373, 11.309], [2.313, 3.588, 6.266], [0.058, 5.784, 8.041], [3.441, 7.454, 9.678], [2.111, 5.431, 12.59], [0.138, 5.9, 6.427], [1.889, 1.726, 8.498], [3.349, 9.049, 12.194], [4.656, 7.613, 8.608], [1.997, 7.241, 8.971], [1.784, 6.888, 13.244], [8.391, 4.395, 9.759], [2.177, 0.62, 5.822], [10.296, 10.442, 9.104], [7.547, 3.734, 12.57], [2.005, 9.958, 12.366], [9.185, 1.9, 11.661], [8.821, 9.131, 5.745], [3.919, 3.954, 6.174], [5.776, 3.847, 8.222], [0.394, 7.495, 6.077], [2.238, 0.575, 7.43], [6.264, 9.827, 5.562], [5.657, -0.015, 11.406], [7.304, 8.705, 6.19], [3.38, 2.136, 11.258], [0.862, 6.148, 9.348], [2.781, 4.997, 17.1], [8.834, 0.086, 9.82], [6.095, 4.961, 10.426], [3.347, 8.764, 10.592], [2.79, 5.041, 11.17], [7.601, 5.665, 6.272], [6.919, 4.729, 9.026], [8.686, 0.392, 11.417], [4.798, 9.668, 12.52], [7.612, 5.646, 7.895], [3.75, 6.224, 10.653], [9.173, 5.46, 5.826], [9.709, 9.935, 12.261], [2.057, 3.175, 7.814], [10.387, 9.056, 6.233], [0.675, 9.575, 10.176], [5.102, 0.3, 6.218], [6.755, 5.052, 11.932], [5.566, 8.991, 8.568], [1.617, 4.9, 10.051], [0.619, 9.29, 11.781], [9.114, 3.253, 12.515], [7.103, 7.134, 5.735], [5.633, 5.481, 12.993], [1.957, 2.213, 5.4], [9.122, 5.43, 10.825], [1.336, 4.87, 5.916], [5.821, 9.622, 10.035], [7.944, 6.154, 11.684], [3.673, 3.712, 11.216], [10.106, 6.577, 10.277], [2.709, 1.632, 9.879], [7.158, 0.268, 11.9], [4.25, 2.234, 20.092], [4.93, -0.809, 16.095], [7.873, 6.21, 21.544], [0.727, 6.506, 23.869], [5.971, 8.727, 19.737], [7.635, 3.712, 21.495], [7.727, 5.14, 25.345], [9.477, 3.841, 24.974], [4.23, 1.257, 23.872], [4.23, 5.137, 25.341], [9.52, 4.534, 21.384], [0.665, 0.95, 21.7], [0.897, 2.199, 20.003], [7.557, 7.517, 19.99], [5.975, 9.089, 24.971], [5.98, 3.844, 24.972], [7.977, 3.594, 18.221], [5.99, -0.379, 21.266], [5.976, 7.617, 23.579], [9.478, 2.75, 20.159], [0.726, 1.255, 23.874], [0.662, 6.201, 21.704], [0.726, 7.946, 25.394], [7.725, -0.112, 25.349], [4.197, 7.557, 20.107], [9.46, -0.454, 21.196], [9.475, 9.091, 24.972], [2.478, 2.366, 23.588], [9.478, 2.367, 23.586], [7.724, 7.946, 25.391], [4.231, 2.697, 25.399], [2.396, 8.696, 19.78], [0.633, 8.913, 21.524], [4.213, 6.256, 21.762], [0.885, 3.649, 21.498], [4.224, -0.112, 25.344], [9.477, 7.616, 23.582], [2.477, 7.618, 23.582], [5.83, 0.998, 19.801], [7.727, 6.505, 23.867], [2.51, 4.896, 21.302], [7.441, 9.02, 14.355], [4.226, 6.505, 23.868], [2.478, 3.841, 24.974], [0.229, 9.414, 16.877], [0.728, 5.136, 25.342], [7.747, 1.001, 21.684], [5.914, 4.864, 21.257], [9.953, 5.427, 19.526], [2.518, 6.237, 19.837], [0.806, 7.455, 20.079], [5.871, 6.251, 19.821], [7.728, 2.698, 25.399], [7.762, 8.946, 21.488], [9.474, 5.088, 23.387], [4.16, 3.706, 21.548], [7.727, 1.254, 23.874], [4.213, 8.997, 21.53], [0.727, 2.695, 25.402], [2.47, -0.161, 23.388], [5.848, 3.504, 19.738], [2.477, 5.09, 23.388], [9.473, -0.161, 23.389], [2.432, -0.413, 21.287], [4.227, 7.945, 25.395], [5.974, -0.161, 23.388], [7.479, 2.307, 19.982], [8.125, 9.195, 17.024], [0.724, -0.114, 25.346], [5.979, 5.089, 23.384], [5.98, 2.368, 23.585], [2.476, 9.092, 24.972], [0.12, 0.29, 19.264], [4.266, 8.178, 16.32], [9.463, 8.382, 19.606], [0.953, 0.626, 14.587], [10.035, 2.941, 13.854], [8.011, 6.541, 17.978], [3.989, 2.417, 17.78], [8.972, 5.023, 17.974], [2.359, 2.053, 12.572], [5.836, 5.742, 14.881], [2.586, 1.004, 19.864], [9.602, 7.661, 15.481], [7.804, 8.046, 15.661], [0.858, 6.992, 17.735], [4.244, 1.0, 21.771], [1.232, 2.18, 14.08], [2.537, 3.385, 17.58], [4.134, 7.763, 17.98], [2.487, 8.59, 15.913], [2.077, 2.917, 15.39], [2.559, 3.576, 19.555], [0.804, 7.851, 16.256], [7.616, 6.162, 14.828], [6.111, 7.316, 16.231], [4.194, 6.572, 15.127], [8.148, 0.322, 19.237], [9.293, 1.283, 16.94], [1.278, 6.705, 14.745], [9.817, 4.898, 16.518], [5.714, 4.226, 15.64], [0.879, 2.728, 17.923], [9.364, -0.04, 17.954]]}, "run_times": ["melt and quench of 2 cells with the learned potential PET-MAD, 64 runs (176 atoms): 2,245 to 7,920 s each on 4 vCPUs (AMD EPYC, Intel Xeon).", "r²SCAN relaxation, 128 runs (176 atoms): 134 to 1,519 s each on 16 vCPUs (AMD EPYC, Intel Xeon).", "HSE06 single point, 4 runs (176 atoms): 613 to 1,022 s each on 16 vCPUs (AMD EPYC, Intel Xeon)."]}